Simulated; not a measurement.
{"formula": "Pd2Pt", "space_group": "I4/mmm", "property": "optical response and colour of a metal", "method": {"name": "r²SCAN", "program": "dft", "known_error": "In our tests on 21 metals, its reflectance near 633 nm missed the measured one by 4 percentage points in the median, but by 19 to 28 in copper, TiN and AuAl₂, and in an earlier test by 38 in VN."}, "notes": ["The spectrum is that of independent particles, without local fields or spin–orbit coupling. The free electrons' damping isn't calculated, but taken as 0.1 eV. The transitions between bands are smeared by 0.1 eV, and their lifetimes, which would smooth peaks and dips, are left out.", "A reflectance is a flat surface's at normal incidence, and the colour is that of its mirror reflection in daylight. They and ε are means over polarisations. The film is free-standing and has that mean ε, and the sunlight is AM1.5G. The sphere is far smaller than the wavelength, and a value for a range is a mean over photon energy.", "These are the figures of the magnetic order that is given, and can change much with that order. The plasma energy and colour can be far off if the moments are false.", "The lowest plasmon is taken as the first energy at which ε₁ rises through zero with an ε₂ under 2, or under 5 if that zero is sharp.", "The remaining notes are on the crystal's structure and ground state.", "The magnetic orders were compared without spin–orbit coupling, which is strong on Pt, and can change which is lowest."], "caution": "The crystal's structure or ground state is in some doubt; see the notes after the results.", "structure": {"cell": {"a": 2.763, "c": 11.838}, "sites": [["Pd", "4e", 0, 0, 0.3333], ["Pt", "2a", 0, 0, 0]], "relaxed_in": "r²SCAN", "starting_structure": "a calculated one from the Alexandria database"}, "values": {"unscreened_plasma_energy_of_free_electrons_eV": 7.31, "least_unscreened_plasma_energy_over_polarisations_eV": 7.03, "polarisation_of_plasmon_and_onset": "none, as they are those of the mean ε", "lowest_plasmon_eV": null, "interband_onset_eV": null, "reflectance_percent": {"450 nm": 68, "550 nm": 73, "633 nm": 76, "650 nm": 77}, "permittivity_at_633_nm": {"ε1": -20, "ε2": 19}, "interband_ε2": {"0.5 eV": 77, "0.75 eV": 56, "1 eV": 45, "1.25 eV": 37, "1.5 eV": 31, "2 eV": 18, "3 eV": 11, "5 eV": 4.4}, "plasmonic_quality_−ε1/ε2_at_633_nm": 1.1, "colour_CIELAB": {"L*": 88, "a*": 1, "b*": 3, "C*": 4}, "sunlight_absorbed_by_an_opaque_piece_percent": 22, "daylight_through_a_10_nm_film_percent": 20, "width_of_hyperbolic_range_eV": 0.0, "absorption_of_a_small_sphere_in_water_um2_per_um3": {"400 to 700 nm": 13, "700 to 1350 nm": 2.4}, "mean_interband_ε2_from_800_to_2500_nm": 47}, "ground_state": {"method": "r²SCAN", "program": "dft", "energy_above_hull_meV_per_atom": 12, "magnetic_order": "ferromagnetic"}, "notes_on_the_results": {"notes": ["The free electrons' plasma energy is 7.31 eV (7.4 across c and 7.0 along c). The mean ε₁ first rises through zero at 7.56 eV, but with an ε₂ of 2.6 that is too damped to count as a plasmon. With such a loss a zero counts only if its width is under a fifth of its energy, and this one's width is more than that energy. The mean ε has no plasmon up to 24 eV.", "The mean ε₂ of the transitions between bands is already over 1 at 0.3 eV, the lowest energy that is looked at, so no onset is given.", "The absorption of a small sphere of it in water has no strong, clear peak between 0.5 and 5 eV, but rises to 118 μm² per μm³ by 5 eV. The sphere's plasmon needs ε₁ near −3.5 and a small ε₂.", "From 7.41 eV to 7.68 eV, ε₁ is negative for one polarisation and positive for another. But to count as hyperbolic it has to be larger in size than ε₂ in both, and no such range is 0.05 eV wide. Within that stretch it comes nearest at 7.51 eV, where ε is −0.09 + 2.6i across c and 0.09 + 2.5i along c.", "The remaining notes are on the crystal's structure and ground state.", "DFT often gives a metal weak moments that the real one lacks, so this one's may not be real.", "Spin–orbit coupling takes the ground state's largest spin moment from 0.43 to 0.27 μB."]}, "run_times": {"this_property": ["r²SCAN single point with independent-particle optics (3 atoms, 4,608 k-points, 30 empty bands, spin-polarised): 10 min on 4 vCPUs (AMD EPYC)."]}}